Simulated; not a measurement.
{"series": "Exchange of hydroxide, oxide or water for H₃PO₄, to give Zr(IV) with 1 × phosphate, at a net charge of q", "what_changes": "the net charge q, by protons", "about": "These values are gathered from the members' own records, and the series may have further members that aren't given here. A pair of members is compared in the methods that have both. The methods disagree on it if two put it in opposite orders, each by more than any stated margin, and it's otherwise too close to tell if one is within that margin. Signs are counted likewise. A percentage is null where the mean size is within the margin. Agreement between methods doesn't show that they're right.", "quantities": [{"quantity": "log₁₀ K of exchange, with 12 outer waters", "methods_and_checks": ["Single points in def2-TZVPD and SMD water, with any CCSD(T) in a local approximation (DLPNO) and near its basis limit, on B3LYP-D4's structures and vibrations of the lowest forms that a learned potential proposed, at 25 °C. Any CCSD(T) has ωB97M-V's outer waters. All methods share their arrangements, which scatter by about 6 kJ/mol a solute, so small differences between members may be chance. We found too few measured constants of this sort to check it. As a rough guide, this is the check of our binding constants. Against 553 binding constants that were measured, or follow from measured constants, ωB97M-V's values with 12 outer waters were 2.5 powers of ten off on average (50% of their mean size), with a mean error of +1.8."], "members": [{"member": "q = +2", "note": "[Zr(OH)₂(H₂O)₆]²⁺ + H₃PO₄ ⇌ [Zr(H₂PO₄)(OH)(H₂O)₆]²⁺ + H₂O.", "ωB97M-V": 2.9, "PBE0-D3(BJ)": 3.5, "r²SCAN-D4": 1.4}, {"member": "q = 0", "note": "[Zr(OH)₄(H₂O)₂] + H₃PO₄ ⇌ [Zr(HPO₄)(OH)₂(H₂O)₃] + H₂O.", "ωB97M-V": 9.4, "PBE0-D3(BJ)": 7.7, "r²SCAN-D4": 6.8, "CCSD(T)": 10.4}], "agreement": {"margin": 0.5, "all methods": {"on_each_member's_sign": {"agree": 2, "disagree": 0}, "on_each_pair's_order": {"agree": 1, "disagree": 0}}, "PBE0-D3(BJ) against ωB97M-V": {"on_each_member's_sign": {"agree": 2, "disagree": 0}, "on_each_pair's_order": {"agree": 1, "disagree": 0}, "mean_difference": -0.55, "mean_absolute_difference_as_percent_of_the_mean_size": 18.7, "mean_absolute_difference_in_changes_between_members_as_percent_of_their_mean_size": 35.4}, "r²SCAN-D4 against ωB97M-V": {"on_each_member's_sign": {"agree": 2, "disagree": 0}, "on_each_pair's_order": {"agree": 1, "disagree": 0}, "mean_difference": -2.05, "mean_absolute_difference_as_percent_of_the_mean_size": 33.3, "mean_absolute_difference_in_changes_between_members_as_percent_of_their_mean_size": 16.9}}}, {"quantity": "log₁₀ K of exchange, with no outer waters", "methods_and_checks": ["Single points in def2-TZVPD and SMD water, with any CCSD(T) in a local approximation (DLPNO) and near its basis limit, on B3LYP-D4's structures and vibrations of the lowest forms that a learned potential proposed, at 25 °C. Each species' form was chosen by ωB97M-V, allowing for outer waters, and so needn't be its lowest without them, or in another method. We found too few measured constants of this sort to check it. As a rough guide, this is the check of our binding constants. Against 553 binding constants that were measured, or follow from measured constants, ωB97M-V's values with no outer waters were 9.3 powers of ten off on average (185% of their mean size), with a mean error of +9.3."], "members": [{"member": "q = +2", "note": "[Zr(OH)₂(H₂O)₆]²⁺ + H₃PO₄ ⇌ [Zr(H₂PO₄)(OH)(H₂O)₆]²⁺ + H₂O.", "ωB97M-V": 6.4, "PBE0-D3(BJ)": 6.8, "r²SCAN-D4": 5.9, "LC-ωPBE-D3(BJ)": 7.2}, {"member": "q = 0", "note": "[Zr(OH)₄(H₂O)₂] + H₃PO₄ ⇌ [Zr(HPO₄)(OH)₂(H₂O)₃] + H₂O.", "ωB97M-V": 10.8, "PBE0-D3(BJ)": 10.4, "r²SCAN-D4": 10.6, "LC-ωPBE-D3(BJ)": 11.2, "CCSD(T)": 11.8}], "agreement": {"margin": 0.5, "all methods": {"on_each_member's_sign": {"agree": 2, "disagree": 0}, "on_each_pair's_order": {"agree": 1, "disagree": 0}}, "PBE0-D3(BJ) against ωB97M-V": {"on_each_member's_sign": {"agree": 2, "disagree": 0}, "on_each_pair's_order": {"agree": 1, "disagree": 0}, "mean_difference": 0.0, "mean_absolute_difference_as_percent_of_the_mean_size": 4.7, "mean_absolute_difference_in_changes_between_members_as_percent_of_their_mean_size": 18.2}, "r²SCAN-D4 against ωB97M-V": {"on_each_member's_sign": {"agree": 2, "disagree": 0}, "on_each_pair's_order": {"agree": 1, "disagree": 0}, "mean_difference": -0.35, "mean_absolute_difference_as_percent_of_the_mean_size": 4.1, "mean_absolute_difference_in_changes_between_members_as_percent_of_their_mean_size": 6.8}, "LC-ωPBE-D3(BJ) against ωB97M-V": {"on_each_member's_sign": {"agree": 2, "disagree": 0}, "on_each_pair's_order": {"agree": 1, "disagree": 0}, "mean_difference": 0.6, "mean_absolute_difference_as_percent_of_the_mean_size": 7.0, "mean_absolute_difference_in_changes_between_members_as_percent_of_their_mean_size": 9.1}}}, {"quantity": "the product's shortest bond from the centre to that ligand, in Å", "methods_and_checks": ["B3LYP-D4 in C-PCM water, with no outer waters. Each species' form was chosen by ωB97M-V, allowing for outer waters, and so needn't be its lowest without them, or in another method."], "members": [{"member": "q = +2", "note": "In [Zr(H₂PO₄)(OH)(H₂O)₆]²⁺.", "B3LYP-D4": 2.083}, {"member": "q = 0", "note": "In [Zr(HPO₄)(OH)₂(H₂O)₃].", "B3LYP-D4": 2.197}]}]}